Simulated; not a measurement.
{"material": "amorphous HfAl₂O₅", "defect": "interstitial N", "method": "These results are calculated by density functional theory, in the hybrid HSE06 unless a key names another functional. The film is modelled by 6 periodic cells, with no surface, which were chosen from 8 for a low energy and a wide gap. First the learned potential PET-MAD-S 1.6 quenched them from the melt at about 70 K/ps, with springs to keep hot anions from pairing. r²SCAN then aged each by keeping whichever of over 100 local disturbances lowered it, and r²SCAN+rVV10 relaxed it to zero stress. Plain r²SCAN then relaxed its atoms once more. Each site is a random hollow of a cell. The film only relaxes about the defect, and isn't melted or annealed with it, so an impurity that was there during growth may be bonded otherwise. The search can move the defect by a bond or more, and to another place at each charge. Our plane-wave PAW DFT code relaxed each charge at fixed volume and spin, first in r²SCAN (500 eV) from distorted starts and from the neighbouring charges' structures, and then in HSE06 (450 eV) from the best of those, at the k-point (¼, ¼, ¼), with Γ too for the band edges. Spin–orbit coupling and zero-point motion are left out. Charged cells have Kumagai and Oba's correction, and vertical levels that of Gake et al., both in our own code, with the film's dielectric constants from perturbation theory in r²SCAN, at Γ in one to three of its cells. A carrier that is trapped away from the defect gets a point charge of its own, even in a neutral cell. Where such a neutral has one pair and no spin, the defect's point charge is shifted by the dipole of the ions' moves. With a distant carrier the correction is rough, and can be off by more than the error stated below.", "known_error": "In our tests, mostly on vacancies, H and main-group guests in oxides and nitrides, a site's thermodynamic level in HSE06 moved by 0.05 eV in VASP at the same structures (root mean square), by 0.2 in a cell four times as large, and by 0.2 with 60% more starts, which moved a mean of six sites by 0.1. Most hardly moved, and a few by 1 eV or more. Those starts moved HSE06's vertical levels by 0.4 eV, and formation energies in both HSE06 and r²SCAN by 0.2, apart from two sites in Si₃N₄. Where we compared them, HSE06's gaps of such cells lay from about 1.5 eV under measured ones (SiO₂ and AlN) to about 1 over (Nb₂O₅), so whether a level near an edge is in a real film's gap isn't settled.", "check_against_measurements": "In HSE06, eleven vertical levels in amorphous oxides were 0.9 eV from measured absorption, photoemission and detrapping energies (root mean square), which misses our bar of 0.6, though an absorption also has the attraction that these leave out. The error in a change was 1.2 eV, against 2.1 for predicting none. HSE06's thermodynamic levels in two silicate glasses failed against redox potentials in melts: under 80% of pairs were in order, and changes were worse than predicting none. A melt compensates each charge and these cells don't, and the errors follow the defect's charge, by about 1 eV for each unit.", "definitions": "A level is the Fermi level at which two relaxed charges are equal in energy, whatever barrier lies between them. A vertical level keeps the atoms of its first charge, and has no attraction between electron and hole. Each method's edges are its own highest filled and lowest empty levels of the same cell with nothing added. They can be tail states, and they and the film's own traps can lie on the miscoordinated atoms that a fast quench leaves. U is the level at which a charge gains an electron less that at which it loses one. It is given only at sites where every carrier is on or beside the defect, so its mean needn't be the difference of the mean levels. A carrier counts as spread if under about half of it lies in a sphere of 15 atoms' volume. So small a cell can't hold a shallow, hydrogen-like state. A state with no unpaired electron is spin-restricted. Some vertical levels' final states were also tried with two unpaired electrons, of parallel or opposed spins, and the lowest that is on or beside the defect counts. Each method has its own state of each charge, which is the lowest that it found before any correction, except that one with a spread carrier has to be 0.7 eV lower to count, and one with a carrier trapped elsewhere 0.5 eV. Charges that weren't tried can be lower, as the film itself can trap further carriers. A bond is any contact within 0.45 Å of the covalent radii's sum that no third atom bridges at over 80°. But two cations, or two anions, that have two N or O neighbours in common count as bonded only if they share a filled orbital near the gap. Formation energies have the Fermi level at the method's own valence edge, and exchange atoms with N₂ molecules. They leave out what the glass itself gained, where undoing the defect shows a gain.", "charges_tried": ["+1", "0", "−1", "−2", "−3"], "sites": 6, "levels": [{"charges": "+1/0", "above_valence_edge_in_hse06_ev": {"mean": 1.94, "standard_deviation": 0.32, "sites": 6}, "below_conduction_edge_in_hse06_ev": {"mean": 3.79, "standard_deviation": 0.31, "sites": 6}, "above_valence_edge_by_site_in_hse06_ev": [1.96, 2.42, 1.6, 2.18, 1.88, 1.61], "above_valence_edge_in_r2scan_ev": {"mean": 1.04, "standard_deviation": 0.32, "sites": 6}}, {"charges": "0/−1", "above_valence_edge_in_hse06_ev": {"mean": 2.41, "standard_deviation": 0.46, "sites": 6}, "below_conduction_edge_in_hse06_ev": {"mean": 3.32, "standard_deviation": 0.32, "sites": 6}, "above_valence_edge_by_site_in_hse06_ev": [2.7, 3.17, 2.39, 2.04, 2.19, 1.95], "above_valence_edge_in_r2scan_ev": {"mean": 1.58, "standard_deviation": 0.43, "sites": 6}}, {"charges": "−1/−2", "above_valence_edge_in_hse06_ev": {"mean": 3.61, "standard_deviation": 0.35, "sites": 6}, "below_conduction_edge_in_hse06_ev": {"mean": 2.12, "standard_deviation": 0.33, "sites": 6}, "above_valence_edge_by_site_in_hse06_ev": [3.72, 3.65, 3.76, 2.9, 3.78, 3.84], "above_valence_edge_in_r2scan_ev": {"mean": 2.55, "standard_deviation": 0.39, "sites": 6}, "notes_on_hse06": ["At 1 of the 6 sites neither charge is the lowest anywhere in the gap."]}, {"charges": "−2/−3", "above_valence_edge_in_hse06_ev": {"mean": 2.86, "standard_deviation": 0.26, "sites": 6}, "below_conduction_edge_in_hse06_ev": {"mean": 2.87, "standard_deviation": 0.21, "sites": 6}, "above_valence_edge_by_site_in_hse06_ev": [3.34, 2.69, 2.67, 2.74, 2.98, 2.74], "above_valence_edge_in_r2scan_ev": {"mean": 2.09, "standard_deviation": 0.24, "sites": 6}}, {"charges": "+1/−1", "above_valence_edge_in_hse06_ev": {"mean": 2.17, "standard_deviation": 0.35, "sites": 6}, "below_conduction_edge_in_hse06_ev": {"mean": 3.56, "standard_deviation": 0.26, "sites": 6}, "above_valence_edge_by_site_in_hse06_ev": [2.33, 2.8, 1.99, 2.11, 2.03, 1.78], "above_valence_edge_in_r2scan_ev": {"mean": 1.31, "standard_deviation": 0.35, "sites": 6}}, {"charges": "−1/−3", "above_valence_edge_in_hse06_ev": {"mean": 3.23, "standard_deviation": 0.24, "sites": 6}, "below_conduction_edge_in_hse06_ev": {"mean": 2.5, "standard_deviation": 0.2, "sites": 6}, "above_valence_edge_by_site_in_hse06_ev": [3.53, 3.17, 3.21, 2.82, 3.38, 3.29], "above_valence_edge_in_r2scan_ev": {"mean": 2.32, "standard_deviation": 0.26, "sites": 6}}, {"charges": "0/−3", "above_valence_edge_in_hse06_ev": {"mean": 2.96, "standard_deviation": 0.25, "sites": 6}, "below_conduction_edge_in_hse06_ev": {"mean": 2.77, "standard_deviation": 0.11, "sites": 6}, "above_valence_edge_by_site_in_hse06_ev": [3.25, 3.17, 2.94, 2.56, 2.98, 2.85], "above_valence_edge_in_r2scan_ev": {"mean": 2.07, "standard_deviation": 0.24, "sites": 6}}], "vertical_levels": [{"from_charge": "+1", "to_charge": "0", "above_valence_edge_in_hse06_ev": {"mean": 3.85, "standard_deviation": 0.45, "sites": 5}, "below_conduction_edge_in_hse06_ev": {"mean": 1.92, "standard_deviation": 0.49, "sites": 5}, "above_valence_edge_by_site_in_hse06_ev": [3.48, 4.58, 3.51, null, 3.73, 3.95], "notes_on_hse06": ["At 1 of the 6 sites there is no value, as a carrier lay away from the defect, the orbital nearest the gap wasn't the defect's, the changed state wasn't found on it, or a calculation failed. Any mean leaves such sites out."]}, {"from_charge": "0", "to_charge": "+1", "above_valence_edge_in_hse06_ev": {"mean": 0.09, "standard_deviation": 0.28, "sites": 5}, "below_conduction_edge_in_hse06_ev": {"mean": 5.65, "standard_deviation": 0.21, "sites": 5}, "above_valence_edge_by_site_in_hse06_ev": [0.48, 0.21, null, 0.12, -0.22, -0.15], "notes_on_hse06": ["At 1 of the 6 sites there is no value, as a carrier lay away from the defect, the orbital nearest the gap wasn't the defect's, the changed state wasn't found on it, or a calculation failed. Any mean leaves such sites out.", "At 2 of the 6 sites it lies within the valence band."]}, {"from_charge": "0", "to_charge": "−1", "above_valence_edge_in_hse06_ev": {"mean": 4.4, "standard_deviation": 0.67, "sites": 6}, "below_conduction_edge_in_hse06_ev": {"mean": 1.33, "standard_deviation": 0.61, "sites": 6}, "above_valence_edge_by_site_in_hse06_ev": [5.15, 4.69, 3.99, 5.08, 3.97, 3.51]}, {"from_charge": "−1", "to_charge": "0", "above_valence_edge_in_hse06_ev": {"mean": 0.66, "standard_deviation": 0.38, "sites": 6}, "below_conduction_edge_in_hse06_ev": {"mean": 5.07, "standard_deviation": 0.37, "sites": 6}, "above_valence_edge_by_site_in_hse06_ev": [0.32, 1.33, 0.87, 0.33, 0.61, 0.48]}, {"from_charge": "−2", "to_charge": "−1", "above_valence_edge_in_hse06_ev": {"mean": 0.57, "standard_deviation": 0.36, "sites": 6}, "below_conduction_edge_in_hse06_ev": {"mean": 5.16, "standard_deviation": 0.31, "sites": 6}, "above_valence_edge_by_site_in_hse06_ev": [0.59, 1.24, 0.25, 0.29, 0.49, 0.54]}, {"from_charge": "−2", "to_charge": "−3", "above_valence_edge_in_hse06_ev": {"mean": 4.55, "standard_deviation": 0.3, "sites": 6}, "below_conduction_edge_in_hse06_ev": {"mean": 1.18, "standard_deviation": 0.21, "sites": 6}, "above_valence_edge_by_site_in_hse06_ev": [4.86, 4.76, 4.29, 4.12, 4.81, 4.5]}, {"from_charge": "−3", "to_charge": "−2", "above_valence_edge_in_hse06_ev": {"mean": 1.31, "standard_deviation": 0.33, "sites": 6}, "below_conduction_edge_in_hse06_ev": {"mean": 4.42, "standard_deviation": 0.32, "sites": 6}, "above_valence_edge_by_site_in_hse06_ev": [1.91, 0.92, 1.19, 1.33, 1.26, 1.27]}], "u_by_charge_in_hse06_ev": {"0": {"mean": 0.47, "standard_deviation": 0.37, "sites": 6}, "−1": {"mean": 1.2, "standard_deviation": 0.52, "sites": 6}, "−2": {"mean": -0.75, "standard_deviation": 0.39, "sites": 6}}, "states_in_hse06": [{"charge": "+1", "sites_by_where_its_carriers_lie": {"on or beside the defect": 6}, "sites_where_it_is_the_lowest_of_the_charges_tried_somewhere_in_the_gap": 6, "sites_by_unpaired_electrons": {"0": 4, "2": 2}, "sites_by_element_with_most_spin": {"N": 2}, "sites_with_a_new_bond_between_anions": {"N–O": 6}, "spin_on_the_added_N_where_the_state_has_unpaired_electrons": {"mean": 1.17, "standard_deviation": 0.11, "sites": 2}, "bonds_of_the_added_N": {"O": {"mean_number": 1.2, "mean_length_angstrom": 1.29}, "Hf": {"mean_number": 1.2, "mean_length_angstrom": 2.38}, "Al": {"mean_number": 0.5, "mean_length_angstrom": 2.07}}, "formation_energy_in_hse06_ev": {"mean": 1.96, "standard_deviation": 0.36, "sites": 6}, "formation_energy_in_r2scan_ev": {"mean": 2.7, "standard_deviation": 0.4, "sites": 6}}, {"charge": "0", "sites_by_where_its_carriers_lie": {"on or beside the defect": 6}, "sites_where_it_is_the_lowest_of_the_charges_tried_somewhere_in_the_gap": 5, "sites_by_unpaired_electrons": {"1": 6}, "sites_by_element_with_most_spin": {"N": 6}, "sites_with_a_new_bond_between_anions": {"N–O": 6}, "spin_on_the_added_N_where_the_state_has_unpaired_electrons": {"mean": 0.66, "standard_deviation": 0.12, "sites": 6}, "bonds_of_the_added_N": {"Hf": {"mean_number": 2.0, "mean_length_angstrom": 2.39}, "O": {"mean_number": 1.0, "mean_length_angstrom": 1.35}, "Al": {"mean_number": 0.7, "mean_length_angstrom": 1.96}}, "formation_energy_in_hse06_ev": {"mean": 3.9, "standard_deviation": 0.33, "sites": 6}, "formation_energy_in_r2scan_ev": {"mean": 3.74, "standard_deviation": 0.33, "sites": 6}}, {"charge": "−1", "sites_by_where_its_carriers_lie": {"on or beside the defect": 6}, "sites_where_it_is_the_lowest_of_the_charges_tried_somewhere_in_the_gap": 5, "sites_by_unpaired_electrons": {"0": 6}, "sites_with_a_new_bond_between_anions": {"N–O": 6}, "bonds_of_the_added_N": {"Hf": {"mean_number": 1.8, "mean_length_angstrom": 2.24}, "O": {"mean_number": 1.0, "mean_length_angstrom": 1.46}, "Al": {"mean_number": 1.0, "mean_length_angstrom": 1.86}}, "formation_energy_in_hse06_ev": {"mean": 6.31, "standard_deviation": 0.53, "sites": 6}, "formation_energy_in_r2scan_ev": {"mean": 5.32, "standard_deviation": 0.51, "sites": 6}}, {"charge": "−2", "sites_by_where_its_carriers_lie": {"on or beside the defect": 6}, "sites_where_it_is_the_lowest_of_the_charges_tried_somewhere_in_the_gap": 0, "sites_by_unpaired_electrons": {"1": 6}, "sites_by_element_with_most_spin": {"N": 6}, "spin_on_the_added_N_where_the_state_has_unpaired_electrons": {"mean": 0.77, "standard_deviation": 0.07, "sites": 6}, "bonds_of_the_added_N": {"Hf": {"mean_number": 2.0, "mean_length_angstrom": 2.21}, "Al": {"mean_number": 1.2, "mean_length_angstrom": 1.92}}, "formation_energy_in_hse06_ev": {"mean": 9.92, "standard_deviation": 0.55, "sites": 6}, "formation_energy_in_r2scan_ev": {"mean": 7.87, "standard_deviation": 0.55, "sites": 6}}, {"charge": "−3", "sites_where_it_is_the_lowest_of_the_charges_tried_somewhere_in_the_gap": 6, "sites_by_unpaired_electrons": {"0": 6}, "bonds_of_the_added_N": {"Hf": {"mean_number": 2.3, "mean_length_angstrom": 2.17}, "Al": {"mean_number": 1.5, "mean_length_angstrom": 1.96}}, "formation_energy_in_hse06_ev": {"mean": 12.78, "standard_deviation": 0.63, "sites": 6}, "formation_energy_in_r2scan_ev": {"mean": 9.96, "standard_deviation": 0.59, "sites": 6}}], "film": {"cells": 6, "atoms_in_a_cell": {"Al": 28, "Hf": 14, "O": 70}, "atoms_of_all_its_cells_by_number_of_bonds_in_r2scan": {"Al": {"4": 67, "5": 84, "6": 17}, "Hf": {"5": 4, "6": 35, "7": 39, "8": 6}, "O": {"2": 12, "3": 315, "4": 93}}, "density_in_r2scan_rvv10_g_per_cm3": 5.79, "static_dielectric_constant_in_r2scan": 13.41, "electronic_dielectric_constant_in_r2scan": 3.41, "gap_in_hse06_ev": 5.73, "gap_in_r2scan_ev": 4.59, "cells_found_to_trap_one_hole_stably_with_nothing_added_in_hse06": "6 of 6", "level_of_that_hole_above_valence_edge_in_hse06_ev": {"mean": 0.83, "standard_deviation": 0.22, "sites": 6}, "cells_found_to_trap_one_electron_stably_with_nothing_added_in_hse06": "6 of 6", "level_of_that_electron_above_valence_edge_in_hse06_ev": {"mean": 5.22, "standard_deviation": 0.3, "sites": 6}}, "run_times": ["a batch of r²SCAN relaxations in our DFT code, 213 runs (112 to 113 atoms): 14 to 1,239 s each on 16 vCPUs (AMD EPYC, Intel Xeon).", "a batch of r²SCAN single points in our DFT code, 6 runs (112 atoms): 10 to 14 s each on 16 vCPUs (AMD EPYC).", "a batch of HSE06 relaxations in our DFT code, 47 runs (2 to 113 atoms): 13 to 969 s each on 16 vCPUs (AMD EPYC).", "a batch of HSE06 single points in our DFT code, 12 runs (112 to 113 atoms): 27 to 1,438 s each on 16 vCPUs (AMD EPYC).", "a further HSE06 single point in our DFT code, 3 runs (113 atoms): 762 to 1,052 s each on 8 vCPUs (Intel Xeon)."]}